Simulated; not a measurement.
{"formula": "AgCd2AlO4", "space_group": "I-42m", "property": "phonon spectrum", "method": {"name": "harmonic phonons by finite displacements in r²SCAN", "program": "The DFT code for the forces and phonopy 4.13 for the dynamical matrices, with our own scripts for the force constants, their interpolation and the sums", "known_error": "In our tests of r²SCAN on insulators without moments, the highest optical frequency at Γ, without any longitudinal shift, was typically 1.3% from the measured one (91 crystals) and the entropy at 298 K 1.2% (62), with nine in ten within about 6 and 4%, but one soft polar mode was 30% too low. Those tests had phonopy's usual interpolation, and not this one, which hasn't been tested against measurement. It's least sure for the softest sound waves, which it can make too stiff or too soft, and so for the displacements, above all in layers, chains or molecules."}, "notes": ["The force constants are from frozen waves at 10 distinct wavevectors, on a superlattice that is at least 14 Å across.", "The sums over the modes are given whether or not the crystal survives to each temperature, and leave out anharmonicity and thermal expansion.", "An instability between the calculated wavevectors could be missed, as could a weak one to a uniform strain.", "The Debye temperature is that of a Debye spectrum with the same mean frequency, and can lie far from the usual one, which rests on the sound waves.", "Wavevectors q are in the reciprocal axes of the conventional cell.", "The remaining notes are on the crystal's structure and ground state.", "r²SCAN puts Cu's and Ag's filled d levels too high, so such a compound's gap is typically 0.8 to 1.5 eV too narrow, and can close."], "caution": "Some of these results are doubtful; see the notes after them.", "structure": {"cell": {"a": 5.116, "c": 8.756}, "sites": [["Ag", "2a", 0, 0, 0], ["Cd", "4d", 0, 0.5, 0.25], ["Al", "2b", 0, 0, 0.5], ["O", "8i", 0.2011, 0.2011, 0.3854]], "relaxed_in": "r²SCAN", "starting_structure": "a calculated one from the Alexandria database"}, "values": {"has_imaginary_modes": false, "highest_frequency_cm-1": 754, "optical_frequencies_at_gamma_cm-1": [37, 56, 56, 91, 140, 140, 206, 206, 225, 324, 324, 361, 372, 456, 458, 458, 459, 683, 696, 711, 711], "frequencies_at_zone_boundary_cm-1": {"q = (1/2, 0, 1/2)": [27, 40, 68, 70, 74, 92, 106, 120, 138, 152, 247, 270, 319, 331, 332, 378, 411, 454, 488, 499, 684, 705, 720, 745], "q = (1/2, 1/2, 0)": [31, 32, 48, 53, 71, 79, 95, 102, 160, 211, 219, 293, 304, 312, 331, 381, 393, 441, 491, 504, 684, 718, 721, 725], "q = (0, 0, 1)": [41, 51, 51, 54, 65, 65, 120, 120, 129, 219, 219, 257, 330, 330, 378, 379, 394, 457, 457, 507, 687, 713, 713, 750]}, "dispersion_cm-1": {"(ζ, 0, 0)": {"ζ = 0": [0, 0, 0, 37, 56, 56, 91, 140, 140, 206, 206, 225, 324, 324, 361, 372, 456, 458, 458, 459, 683, 696, 711, 711], "ζ = 1/4*": [22, 36, 43, 63, 73, 74, 94, 126, 135, 186, 237, 253, 318, 321, 355, 376, 436, 459, 473, 487, 682, 699, 719, 730], "ζ = 1/2": [26, 56, 60, 61, 88, 89, 102, 118, 136, 151, 249, 270, 319, 326, 342, 377, 409, 462, 471, 510, 684, 703, 726, 741], "ζ = 3/4*": [34, 55, 60, 61, 67, 75, 112, 113, 143, 186, 231, 265, 328, 331, 358, 377, 396, 461, 462, 509, 686, 710, 724, 741], "ζ = 1": [41, 51, 51, 54, 65, 65, 120, 120, 129, 219, 219, 257, 330, 330, 378, 379, 394, 457, 457, 507, 687, 713, 713, 750]}, "(ζ, ζ, 0)": {"ζ = 0": [0, 0, 0, 37, 56, 56, 91, 140, 140, 206, 206, 225, 324, 324, 361, 372, 456, 458, 458, 459, 683, 696, 711, 711], "ζ = 1/8*": [17, 19, 40, 53, 57, 73, 91, 132, 138, 207, 210, 247, 320, 323, 357, 375, 441, 456, 471, 479, 683, 698, 713, 726], "ζ = 1/4": [27, 33, 46, 54, 89, 89, 106, 109, 134, 202, 214, 272, 313, 316, 350, 383, 419, 450, 482, 507, 684, 700, 716, 749], "ζ = 3/8*": [30, 35, 48, 62, 81, 84, 91, 110, 150, 205, 218, 287, 306, 311, 338, 390, 394, 443, 489, 509, 684, 707, 719, 743], "ζ = 1/2": [31, 32, 48, 53, 71, 79, 95, 102, 160, 211, 219, 293, 304, 312, 331, 381, 393, 441, 491, 504, 684, 718, 721, 725]}, "(0, 0, ζ)": {"ζ = 0": [0, 0, 0, 37, 56, 56, 91, 140, 140, 206, 206, 225, 324, 324, 361, 372, 456, 458, 458, 459, 683, 696, 711, 711], "ζ = 1/4*": [18, 18, 33, 53, 56, 56, 87, 137, 137, 209, 209, 257, 324, 324, 361, 378, 435, 458, 458, 478, 683, 712, 712, 716], "ζ = 1/2": [38, 38, 42, 58, 58, 76, 87, 130, 130, 213, 213, 277, 327, 327, 367, 389, 414, 458, 458, 494, 685, 712, 712, 746], "ζ = 3/4*": [42, 49, 49, 62, 62, 62, 116, 123, 123, 217, 217, 267, 329, 329, 370, 390, 399, 457, 457, 504, 687, 713, 713, 754], "ζ = 1": [41, 51, 51, 54, 65, 65, 120, 120, 129, 219, 219, 257, 330, 330, 378, 379, 394, 457, 457, 507, 687, 713, 713, 750]}}, "density_of_states": {"bin_width_cm-1": 40, "percent_of_modes": [5, 16, 11, 5, 3, 5, 4, 5, 8, 6, 2, 6, 7, 0, 0, 0, 0, 10, 6]}, "mean_frequency_cm-1": 310, "mean_frequency_by_element_cm-1": {"Ag": 66, "Cd": 119, "Al": 462, "O": 429}, "debye_temperature_of_the_mean_frequency_K": 595, "widest_gap_cm-1": 171, "branch_groups": [{"branches": 12, "range_cm-1": [0, 295], "kinetic_energy_percent": {"Cd": 46, "Ag": 25, "O": 22}}, {"branches": 8, "range_cm-1": [302, 511], "kinetic_energy_percent": {"O": 82, "Al": 12}}, {"branches": 1, "range_cm-1": [682, 687], "kinetic_energy_percent": {"O": 99}}, {"branches": 3, "range_cm-1": [696, 754], "kinetic_energy_percent": {"O": 60, "Al": 40}}], "zero_point_energy_meV_per_atom": 57.7, "vibrational_free_energy_meV_per_atom": {"50 K": 57, "100 K": 53, "200 K": 36, "298 K": 12, "600 K": -100, "1000 K": -304}, "vibrational_entropy_J_per_K_mol_atoms": {"50 K": 4.8, "100 K": 10.7, "200 K": 20.1, "298 K": 27.4, "600 K": 42.7, "1000 K": 54.9}, "isochoric_heat_capacity_J_per_K_mol_atoms": {"50 K": 6.5, "100 K": 10.7, "200 K": 16.6, "298 K": 19.8, "600 K": 23.3, "1000 K": 24.3}, "isochoric_specific_heat_at_298_K_J_per_g_K": 0.375, "mean_on_site_force_constant_N_per_m": {"Ag": 43, "Cd": 147, "Al": 422, "O": 207}, "rms_displacement_along_one_axis_at_298_K_Å": {"Ag": 0.193, "Cd": 0.117, "Al": 0.095, "O": 0.115}, "rms_displacement_along_one_axis_at_0_K_Å": {"Ag": 0.058, "Cd": 0.043, "Al": 0.046, "O": 0.06}, "rms_displacement_by_axis_at_298_K_Å": {"Ag": {"c": 0.272, "perpendicular to c": 0.138}, "Cd": {"c": 0.133, "perpendicular to c": 0.109}, "Al": {"c": 0.1, "perpendicular to c": 0.092}, "O": {"c": 0.126, "perpendicular to c": 0.109}}}, "ground_state": {"method": "r²SCAN", "program": "dft", "energy_above_hull_meV_per_atom": 93, "magnetic_order": "none"}, "notes_on_the_results": {"notes": ["For the interpolation, each force constant is shared among its pair's periodic images, with weights that fall as the seventh power of their distance, and the shares are then adjusted to meet Born and Huang's conditions of rotational invariance and zero stress. That leaves the modes at the superlattice's own wavevectors as they were calculated.", "With so small a gap the electrons are smeared by 0.15 eV, as a metal's are, which can put some of them across it.", "The band gap in r²SCAN is too small for Born charges, so the LO–TO splitting is left out near Γ, and the top of each band of modes may be too low. So may the highest frequency, and any gap between the bands may be too wide or not be real.", "The zone's boundary is listed only where a wave doubles the cell. The softest mode there has 95% of its kinetic energy on Ag, and moves the atoms mostly along c. Ag moves furthest.", "The dispersion's lines are in the reciprocal axes of the conventional cell, and run from Γ up to the wave that doubles the primitive cell. A point with * is interpolated, which is least sure for the lowest branches, and can make a real mode imaginary, or an imaginary one real. Without the LO–TO splitting, its longitudinal modes may be too low at ζ = 0, and any interpolated point is less sure."]}, "run_times": {"this_property": ["r²SCAN single point (8 atoms, 1,024 k-points): 47 s on 4 vCPUs (Intel Xeon).", "r²SCAN single point, 77 runs: from 15 s (8 atoms, 1,024 k-points) to 4.6 min (32 atoms, 256 k-points) on 16 vCPUs, summing to 95 min.", "phonopy, phonon spectrum and thermal properties from given force constants (8 atoms): 2 s on 4 vCPUs (AMD EPYC).", "phonopy, phonon spectrum and thermal properties from given force constants (8 atoms): 2 s on 1 vCPU (Intel Xeon).", "phonopy, phonon density of states from given force constants (8 atoms): 1 s on 1 vCPU (Intel Xeon).", "phonopy, phonon dispersion from given force constants (8 atoms): 1 s on 1 vCPU (Intel Xeon).", "Together these used 25 vCPU-hours."]}}